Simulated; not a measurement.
{"formula": "Lu6WO12", "space_group": "R-3", "property": "point defect", "of": {"defect": "interstitial Lu"}, "method": {"name": "DD-RSH-CAM supercell at one k-point, with the atoms held where r²SCAN left them after a search in PBEsol, and corrected for its size, with a higher spin's energy counted from its closed shell's by a second code", "program": "VASP 6.6.1, with our DFT code for the band gap and the permittivities, our DFT code for the energy of a higher spin against its closed shell, and pydefect 0.10.1 for the correction", "known_error": "This sort of defect wasn't checked systematically, but donors' levels deeper than 0.1 eV were 0.4 eV from measured ones on average, and anion vacancies' 0.2 eV. None of those checks against measurement had a state whose energy was counted from its closed shell's by a second code, as one is here."}, "notes": ["Charges from +3 to +1 were calculated, in a supercell of 76 atoms whose images lie 9.6 Å apart. There, at one mean-value k-point, away from Γ, VASP relaxed eight defect structures with PBEsol, and then, with r²SCAN, the best at each charge that the defect held. A relaxation stops, often at its first step in the second functional, once it is predicted to gain under 4 meV more in the first or 8 meV in the second, and that gain is counted. One that runs out of steps may have up to 50 meV left. The size correction (after Kumagai and Oba) uses a static permittivity of 18 to 27 by axis.", "The remaining notes are on the crystal's structure and ground state.", "In a wide-gap oxide of Ti, V, Nb, Ta, Mo or W, the gap in r²SCAN is typically 0 to 15% below the measured edge of absorption, by our tests.", "With spin–orbit coupling a gap in r²SCAN is usually too narrow, so it needn't be nearer the real one than the gap without."], "values": {"host_band_gap_eV": 5.57, "stable_charges": [3, 2, 1, 0], "further_charges_may_be_stable": true, "transition_levels": [{"charges": "+3/+2", "above_valence_band_eV": 3.46, "below_conduction_band_eV": 2.11}, {"charges": "+2/+1", "above_valence_band_eV": 3.93, "below_conduction_band_eV": 1.64}, {"charges": "+1/0", "above_valence_band_eV": null, "below_conduction_band_eV": null}]}, "structure": {"cell": {"a": 9.601, "c": 9.118}, "sites": [["Lu", "18f", 0.0395, 0.2535, 0.6422], ["W", "3a", 0, 0, 0], ["O", "18f", 0.0301, 0.2209, 0.3981], ["O", "18f", 0.0338, 0.1836, 0.8852]], "relaxed_in": "r²SCAN", "starting_structure": "a calculated one from the Alexandria database"}, "ground_state": {"method": "r²SCAN", "program": "our DFT code", "energy_above_hull_meV_per_atom": 0, "magnetic_order": "none"}, "notes_on_the_results": {"notes": ["VASP then ran DD-RSH-CAM on three of the defect's structures and on the perfect cell, with the atoms held. Those are the states that were stable in r²SCAN or might become so, and the hybrid hasn't tested any other charge. The valence-band top is the perfect cell's highest level, moved by r²SCAN's step from its k-point to the true top, and the gap of 5.6 eV is DD-RSH-CAM's by our DFT code. These values leave out spin–orbit coupling, which narrows the ground state's gap by 0.24 eV. DD-RSH-CAM's share of exact exchange falls from 100% at short range to 23% at long range, which is the inverse of the crystal's electronic permittivity, and is half way between at 0.3 Å. Where a band edge is made of d levels whose shell isn't full, DD-RSH-CAM's gap can be far too wide: by 1 to 3 eV in the monoxides from MnO to NiO (Liu et al., 2020, J. Phys.: Condens. Matter 32, 015502). In our tests it is 0.7 eV too wide in TiO₂, whose shell is empty, and in LiCoO₂, whose cobalt has no moment, it is 6.5 eV where HSE06 gives 4.2.", "As the Fermi level rises through the gap, the defect's charge goes from +3 to +2, then +1, then 0. (+3/+2) lies 3.46 eV above the valence-band top and 2.11 eV below the conduction-band bottom. (+2/+1) lies 3.93 eV above the valence-band top and 1.64 eV below the conduction-band bottom. (+1/0) isn't settled: at a charge of 0, a further electron may well be held like the one before it, but this method can't show by how much. It isn't known whether the defect can turn negative.", "At a charge of +3, it has 6 O at 2.14 Å. At a charge of +2, with one unpaired electron and 77% of the atoms' spin on one W, it has 6 O at 2.19 Å. At a charge of +1, with two unpaired electrons and 71% of the atoms' spin on two W, it has 6 O at 2.17 to 2.20 Å.", "Where a closed shell's last filled and first empty orbitals lay close in energy and were at least partly localised, our DFT code relaxed it in r²SCAN both without spin and as a triplet. For the charge of +1, where they lay 0.49 eV apart, the triplet lies 0.18 eV higher than the closed shell once the spread carriers have moved with the band edges (0.22 eV lower before). So the spin at +1 is unsure in r²SCAN. Our DFT code then ran DD-RSH-CAM on both spins, each held at its own structure in r²SCAN. The higher spin's energy is VASP's for the closed shell plus our DFT code's difference, and its atoms' spins are our DFT code's, by Hirshfeld's partition. In DD-RSH-CAM the triplet at +1 is 0.50 eV lower than the closed shell, and takes its place. At the closed shell's structure instead, the triplet lies 0.36 eV higher than the closed shell. No state with opposed spins and no net moment was sought.", "Each charge's spin was chosen at a k-point that splits degenerate levels, and in PBEsol unless another came close there or a triplet was run as above, so a higher one may be the true one. Only its likeliest places were calculated, so a lower one may have been missed. Only the nearest neighbours are listed, so longer bonds may be left out."]}, "run_times": {"this_property": ["Our DFT code, r²SCAN DFPT permittivity and Born charges with their ground state (19 atoms, 54 k-points, further k-points of its own for the field's response): 10 s on 16 vCPUs (AMD EPYC).", "Our DFT code, RPA@r²SCAN dielectric matrix at one q-point with its ground state (19 atoms, 4 k-points, 1,012 empty bands, 150 eV screening cutoff): 22 s on 16 vCPUs (AMD EPYC).", "Our DFT code, DD-RSH-CAM single point (19 atoms, 3×3×3 k-mesh): 47 s on 16 vCPUs (AMD EPYC).", "Our DFT code, DD-RSH-CAM's screened stand-in single point with band energies (19 atoms, 3×3×3 k-mesh, bands at 4 k-points): 2.1 min on 16 vCPUs (AMD EPYC).", "Our DFT code, r²SCAN single point (19 atoms, 54 k-points): 7 s on 4 vCPUs (AMD EPYC 9R45).", "Our DFT code, HSE06 single point with band energies (19 atoms, 3×3×3 k-mesh, bands at 4 k-points): 88 s on 16 vCPUs (AMD EPYC).", "Our DFT code, r²SCAN single point with band energies (19 atoms, 100 k-points, bands at 4 k-points): 15 s on 4 vCPUs (AMD EPYC).", "Our DFT code, r²SCAN DFPT Γ-point phonons, permittivity and Born charges with their ground state (19 atoms, 54 k-points, further k-points of its own for the field's response): 4.3 min on 4 vCPUs (Intel Xeon Platinum 8488C).", "pydefect, finite-size charge corrections, 17 runs: 2 to 4 s each on 4 vCPUs, summing to 43 s.", "Our DFT code, r²SCAN relaxation of a supercell's atoms, to compare its spins, 2 runs (77 atoms, 1 k-point): 5.1 min (3 steps) and 36 min (spin-polarised, 9 steps) on 4 vCPUs (Intel Xeon).", "Our DFT code, DD-RSH-CAM single point of a supercell, to compare its spins, 3 runs (77 atoms, 1 k-point): from 17 min to 45 min (spin-polarised) on 4 vCPUs (Intel Xeon), summing to 80 min.", "Its runs, timed or not, include those on the perfect crystal, and the semilocal search for the defect's structures."]}}